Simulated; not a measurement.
{"formula": "SrRh(PO4)2", "space_group": "C2/m", "property": "a calculation that gave no result", "of": {"calculation": "magnetocrystalline anisotropy", "settings": {"functional": "r2SCAN", "self-consistent": false}}, "method": {"name": "magnetocrystalline anisotropy, for the crystal as relaxed in r²SCAN", "program": "dft"}, "notes": ["The remaining notes are on the crystal's structure and ground state.", "r²SCAN can choose the wrong magnetic order, or give one to a crystal that really has none."], "caution": "The crystal's structure or ground state is in some doubt; see the notes after the results.", "structure": {"cell": {"a": 7.87, "b": 5.214, "c": 7.436, "beta": 94.79}, "sites": [["Sr", "2a", 0, 0, 0], ["Rh", "2c", 0, 0, 0.5], ["P", "4i", 0.3722, 0, 0.712], ["O", "4i", 0.2444, 0, 0.5418], ["O", "4i", 0.3039, 0, 0.8953], ["O", "8j", 0.0162, 0.2555, 0.3007]], "relaxed_in": "r²SCAN", "starting_structure": "a calculated one from the Alexandria database"}, "ground_state": {"method": "r²SCAN", "program": "dft", "energy_above_hull_meV_per_atom": 28, "magnetic_order": "antiferromagnetic"}, "notes_on_the_results": {"notes": ["The anisotropy is not settled, since second variation couldn't be solved, and self-consistent runs alone aren't made for an order of so low a symmetry. The finest k-mesh has 60 points, with a smearing of 0.05 eV.", "The remaining notes are on the crystal's structure and ground state.", "Without a U, the gap in r²SCAN of a compound with moments on an open d shell can be several times too narrow.", "The ground state leaves out spin–orbit coupling, which is strong on Rh, and can change or remove the moments, and with them the order and any gap."]}, "run_times": {"this_calculation": ["r²SCAN single point with force-theorem magnetic anisotropy, stopped by an error (24 atoms, 60 k-points, spin-polarised): 35 s on 16 vCPUs (AMD EPYC).", "r²SCAN single point (24 atoms, 60 k-points, spin-polarised): 18 s on 16 vCPUs (AMD EPYC).", "pymatgen, Ewald sums of magnetic dipoles: 2 s on 4 vCPUs (AMD EPYC).", "Together these used 14 vCPU-minutes."]}}